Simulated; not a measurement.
{"formula": "CaY2S4", "space_group": "Pnma", "property": "Seebeck coefficient against doping and temperature", "of": {"carriers": "holes"}, "method": {"name": "Boltzmann equation at a constant relaxation time, on HSE06's bands with spin–orbit coupling, as our own script fitted them to its levels and r²SCAN's", "program": "The DFT code and BoltzTraP2 26.3.1", "known_error": "In our only tests with gaps over 1 eV in r²SCAN, on three oxides and TiCoSb, whose gaps reach 2.2 eV, it fell short of all 14 measured coefficients, typically by a third. Our checks add no k-points between the lines that a note describes, so a value can occasionally be off by several times what they show, above all where many bands cross near an edge, as in a supercell."}, "notes": ["Each mass is that of one parabolic band with as many holes and the same conductivity or Seebeck coefficient.", "The values without an axis are for grains of all orientations side by side.", "While one sign of carrier conducts, the coefficient depends on how the relaxation time changes with energy, and not on its length. The second set of values has scattering in proportion to the density of states, which in doped crystals missed measurements by more, nearly always falling short, and sometimes had the wrong sign.", "The highest power factor is sought among the dopings of 10¹⁷ to 10²¹ per cm³ that give the coefficient the carriers' own sign, and leave the Fermi level within 0.5 eV of the gap.", "Doping only moves the Fermi level in the static crystal's bands, which is crude at 10²¹ per cm³. Phonon drag and polarons are left out, and whether the crystal can be so doped or so heated isn't calculated.", "The remaining notes are on the crystal's structure and ground state.", "The gap in r²SCAN is typically 20 to 30% too narrow, by our tests."], "caution": "The crystal's structure or ground state is in some doubt; see the notes after the results.", "values": {"net_doping_per_cm3": [1e+18, 1e+19, 1e+20, 1e+21], "seebeck_coefficient_microvolt_per_K": {"300 K": [505, 308, 129, 30], "600 K": [593, 396, 205, 60], "900 K": [649, 451, 257, 95]}, "seebeck_coefficient_with_scattering_by_density_of_states_microvolt_per_K": {"300 K": [462, 266, 88, -13], "600 K": [539, 341, 150, 0], "900 K": [588, 389, 194, 24]}, "seebeck_coefficient_by_axis_microvolt_per_K": {"a": {"300 K": [502, 305, 126, 33], "600 K": [590, 392, 202, 56], "900 K": [646, 448, 255, 93]}, "b": {"300 K": [539, 341, 156, 59], "600 K": [640, 442, 251, 118], "900 K": [715, 517, 324, 165]}, "c": {"300 K": [502, 305, 126, 20], "600 K": [586, 388, 197, 39], "900 K": [633, 435, 240, 64]}}, "conductivity_over_relaxation_time_1e18_per_ohm_m_s": {"300 K": [0.036, 0.36, 3.3, 20], "600 K": [0.03, 0.3, 2.8, 17], "900 K": [0.024, 0.24, 2.2, 15]}, "conductivity_over_relaxation_time_by_axis_1e18_per_ohm_m_s": {"a": {"300 K": [0.018, 0.18, 1.6, 10], "600 K": [0.015, 0.15, 1.4, 8.3], "900 K": [0.011, 0.11, 1.1, 7.1]}, "b": {"300 K": [0.01, 0.1, 1.1, 12], "600 K": [0.011, 0.11, 1.2, 12], "900 K": [0.012, 0.12, 1.2, 12]}, "c": {"300 K": [0.08, 0.79, 7.2, 37], "600 K": [0.064, 0.63, 5.8, 32], "900 K": [0.048, 0.48, 4.5, 26]}}, "fermi_level_below_the_valence_band_top_eV": {"300 K": [-0.09, -0.03, 0.05, 0.25], "600 K": [-0.24, -0.12, 0.01, 0.23], "900 K": [-0.42, -0.24, -0.05, 0.2]}, "conductivity_mass_in_electron_masses": {"300 K": [0.78, 0.79, 0.85, 1.4], "600 K": [0.95, 0.95, 1.0, 1.6], "900 K": [1.2, 1.2, 1.3, 1.9]}, "seebeck_mass_in_electron_masses": {"300 K": [1.1, 1.1, 1.1, 1.0], "600 K": [1.1, 1.1, 1.1, 1.0], "900 K": [1.1, 1.1, 1.1, 1.1]}, "highest_power_factor_over_relaxation_time_1e10_W_per_m_K2_s": {"300 K": 5.6, "600 K": 12, "900 K": 18}, "doping_at_that_power_factor_per_cm3": {"300 K": 7e+19, "600 K": 2e+20, "900 K": 3e+20}, "seebeck_coefficient_at_that_power_factor_microvolt_per_K": {"300 K": 153, "600 K": 162, "900 K": 171}, "gap_of_these_bands_eV": 2.46}, "structure": {"cell": {"a": 12.997, "b": 3.898, "c": 13.133}, "sites": [["Ca", "4c", 0.1298, 0.25, 0.0819], ["Y", "4c", 0.3541, 0.25, 0.2967], ["Y", "4c", 0.3917, 0.25, 0.9168], ["S", "4c", 0.0288, 0.25, 0.8824], ["S", "4c", 0.2442, 0.25, 0.4744], ["S", "4c", 0.2821, 0.25, 0.737], ["S", "4c", 0.4672, 0.25, 0.1173]], "relaxed_in": "r²SCAN", "starting_structure": "a calculated one from the Materials Project"}, "ground_state": {"method": "r²SCAN", "program": "dft", "energy_above_hull_meV_per_atom": 0, "magnetic_order": "none"}, "notes_on_the_results": {"notes": ["The bands are r²SCAN's, corrected by a fit to HSE06's own levels at 34 k-points. Near the edges the fit misses a point that is left out of it by about 2 meV, on average.", "The bands have a gap of 2.46 eV, against a gap of 1.92 eV in r²SCAN with spin–orbit coupling.", "The sums count the calculated bands' states within 1.2 eV of the band edges, with BoltzTraP2's limit on the Fermi function's argument (fd._FD_XMAX) set to 60. For the second set, our script finds the mean squared velocity at each energy in bins of 0.005 meV, on up to eight randomly shifted k-meshes.", "BoltzTraP2 interpolated the bands from 477 k-points that symmetry leaves distinct, and misses further points near the edges by about 3 meV. The crystal's lattice planes lie up to 13.1 Å apart, so each k-point near a band edge was put on a line of 16 across the zone, at right angles to those planes. As a check, the sums were repeated with lines of half as many, and with a Fourier series that is smoother from one line to the next, each time with other random shifts. That changes the given tables of Seebeck coefficients and conductivities by 2% or less, with a coefficient's size taken as at least 86 μV/K and at most 500.", "The remaining notes are on the crystal's structure and ground state.", "Learned potentials relaxed some other structures of this formula and put them higher, and DFT didn't calculate them, so one may still be lower."]}, "run_times": {"this_property": ["r²SCAN+SOC single point with band energies, 5 runs (28 atoms, 20 k-points): from 24 s (bands at 4 k-points) to 91 s (bands at 60 k-points) on 16 vCPUs (AMD EPYC), summing to 4.9 min.", "Gaussian-process model of a hybrid's correction to the bands, 3 runs: 1 to 2 s each on 4 vCPUs (AMD EPYC), summing to 4 s.", "HSE06+SOC single point with band energies, 4 runs (28 atoms, 6 k-points, light settings): from 2.1 min (bands at 6 k-points) to 3.2 min (bands at 9 k-points) on 32 vCPUs (AMD EPYC), summing to 11 min.", "r²SCAN+SOC single point with band energies, 6 runs (28 atoms, 20 k-points): from 1.7 min to 4.1 min (both of those: bands at 58 k-points) on 16 vCPUs (Intel Xeon), summing to 18 min.", "BoltzTraP2, band interpolation and Boltzmann transport, 3 runs (28 atoms, 23 bands): from 14 s to 24 s (both of those: 477 irreducible k-points) on 4 vCPUs (AMD EPYC), summing to 55 s.", "Together these used 12 vCPU-hours."]}}